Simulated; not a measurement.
{"formula": "K4La3BiO8", "space_group": "R-3m", "property": "spin–orbit splittings at the band edges", "method": {"name": "r²SCAN with spin–orbit coupling", "program": "dft", "known_error": "In our tests on 11 semiconductors with no atom heavier than tellurium, r²SCAN's split-off energies were typically 5% under the measured ones (in Carrier and Wei, arXiv:cond-mat/0403409), while its gaps are usually too narrow, and its spin splittings have had only one test against measurement (Sakano et al., arXiv:1205.3005)."}, "notes": ["The bands, and so the gap, were made self-consistent with spin–orbit coupling, with no atom moved.", "The crystal has an inversion, which with time reversal keeps every level twofold, so no band's spins are split.", "Coordinates of k are in the reciprocal axes of the conventional cell.", "The remaining notes are on the crystal's structure and ground state.", "With spin–orbit coupling a gap in r²SCAN is usually too narrow, so it needn't be nearer the real one than the gap without."], "structure": {"cell": {"a": 7.361, "c": 18.676}, "sites": [["K", "3a", 0, 0, 0], ["K", "9e", 0.5, 0, 0], ["La", "9d", 0.5, 0, 0.5], ["Bi", "3b", 0, 0, 0.5], ["O", "6c", 0, 0, 0.2308], ["O", "18h", 0.1671, 0.8329, 0.1009]], "relaxed_in": "r²SCAN", "starting_structure": "a calculated one from the Alexandria database"}, "values": {"r²SCAN_gap_without_the_coupling_eV": 3.62, "r²SCAN_gap_with_the_coupling_eV": 3.18, "valence_top_at": "near k = (0.37, 0.25, 0.5)", "conduction_bottom_at": "zone-boundary point k = (0, 0, 1.5)", "valence_spin_splitting_meV": 0, "valence_spin_splitting_coefficient_α_eV_Å": 0, "conduction_spin_splitting_meV": 0, "conduction_spin_splitting_coefficient_α_eV_Å": 0}, "ground_state": {"method": "r²SCAN", "program": "dft", "energy_above_hull_meV_per_atom": 28, "magnetic_order": "none"}, "notes_on_the_results": {"notes": ["Without the coupling, neither edge is a threefold level that lies clear of the other bands, so no split-off energy is given.", "The remaining notes are on the crystal's structure and ground state.", "Without spin–orbit coupling, a wide gap in r²SCAN of an oxide of Bi is typically within about 10% of the measured edge of absorption."]}, "run_times": {"this_property": ["r²SCAN+SOC single point with band energies (16 atoms, 3×3×3 k-mesh, with a search for the band edges over many further k-points): 18 s on 16 vCPUs (Intel Xeon)."]}}